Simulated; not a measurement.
{"formula": "AgCu3F7", "space_group": "C2/m", "property": "electric field gradients and quadrupole couplings", "method": {"name": "r²SCAN+U (U = 3 eV on Cu)", "program": "dft", "known_error": "In our tests on 74 crystals, none a known magnet or with a U, 83 quadrupole couplings lay typically 10% from the measured ones, but small ones can be far off, and in four salts with nearly degenerate d orbitals Fe's Mössbauer splittings were mostly 1.6 to 3 times too large."}, "notes": ["The gradients are for atoms at rest. Vzz is the tensor's principal value of largest size. A coupling is the size of eQVzz/h, for the isotope's tabulated quadrupole moment Q (Stone, IAEA, INDC(NDS)-0833, 2021). A site's number counts its element's sites in the structure's order.", "The gradients are those of the magnetic state, whose order, uneven filling of the orbitals or slight distortion can give a site a gradient or an asymmetry that the structure's symmetry forbids. Where it makes a site's atoms differ, the largest is given. An NQR line leaves out the hyperfine field of that order, which would split it.", "The remaining notes are on the crystal's structure and ground state.", "In our tests on five chlorides and bromides, the gap in r²SCAN with a U was up to 1.5 eV too narrow. We have tested no fluoride, whose gap may be several eV too narrow.", "r²SCAN+U can choose the wrong magnetic order, or give one to a crystal that really has none.", "Where Cu is beyond divalent, the gap and the moments can be false: r²SCAN with a U gave both to LaCuO₃, whose films are paramagnetic metals (Wang et al., arXiv:2504.07369, 2025)."], "caution": "The crystal's structure or ground state is in some doubt; see the notes after the results.", "structure": {"cell": {"a": 7.627, "b": 7.11, "c": 5.456, "beta": 113.99}, "sites": [["Ag", "2a", 0, 0, 0], ["Cu", "2b", 0, 0.5, 0], ["Cu", "4h", 0, 0.2789, 0.5], ["F", "2c", 0, 0, 0.5], ["F", "4i", 0.341, 0, 0.2663], ["F", "8j", 0.1193, 0.3, 0.2547]], "relaxed_in": "r²SCAN+U (U = 3 eV on Cu)", "starting_structure": "a calculated one from the Alexandria database"}, "values": {"sites": {"Ag": {"Vzz_1e21_V_per_m2": 8.88, "asymmetry": 0.48}, "Cu1": {"Vzz_1e21_V_per_m2": -24.1, "asymmetry": 0.07, "Vzz_axis": "at 89° to its shortest bond (to F)", "isotope": "63Cu", "quadrupole_coupling_size_MHz": 128, "highest_NQR_line_MHz": 64.2}, "Cu2": {"Vzz_1e21_V_per_m2": 23.8, "asymmetry": 0.67, "Vzz_axis": "towards a neighbouring F", "isotope": "63Cu", "quadrupole_coupling_size_MHz": 126, "highest_NQR_line_MHz": 67.7}, "F1": {"Vzz_1e21_V_per_m2": 13.5, "asymmetry": 0.41}, "F2": {"Vzz_1e21_V_per_m2": -3.96, "asymmetry": 0.37}, "F3": {"Vzz_1e21_V_per_m2": 8.43, "asymmetry": 0.73}}}, "ground_state": {"method": "r²SCAN+U", "program": "dft", "energy_above_hull_meV_per_atom": 73, "magnetic_order": "antiferromagnetic"}, "notes_on_the_results": {"notes": ["By Löwdin's projections, Cu1's d orbitals hold 9.16 electrons, and dxy + dx²−y² − (dxz + dyz)/2 − dz² is −0.77, with z along the axis of Vzz; Cu2's d orbitals hold 9.15 electrons, and dxy + dx²−y² − (dxz + dyz)/2 − dz² is +0.71, with z along the axis of Vzz. These counts move charge from anions to cations, so they compare only between sites with like neighbours, and to about 0.03 electron. A positive imbalance makes Vzz more positive, but uneven p orbitals, which aren't counted, often outweigh it.", "The remaining notes are on the crystal's structure and ground state.", "The electrons with a U may settle in several states, and this is the lowest that a search found in this cell."]}, "run_times": {"this_property": ["r²SCAN+U single point with electric field gradients (22 atoms, 144 k-points, spin-polarised): 72 s on 16 vCPUs (AMD EPYC).", "r²SCAN+U single point (22 atoms, 144 k-points, spin-polarised): 79 s on 16 vCPUs (AMD EPYC).", "Together these used 40 vCPU-minutes."]}}